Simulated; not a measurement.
{"formula": "Gd2HgO4", "space_group": "C2/m", "property": "altermagnetism and spin splitting", "method": {"name": "r²SCAN", "program": "dft", "known_error": "Its classing of a given order agreed with a second analysis for all 137 antiferromagnets in our tests, so it is as sure as the calculated order and structure."}, "notes": ["These values belong to the calculated collinear order, which may well not be the real one, and another order would have others.", "The values leave out spin–orbit coupling.", "The remaining notes are on the crystal's structure and ground state.", "The gap in r²SCAN is typically 20 to 30% too narrow, by our tests.", "r²SCAN can choose the wrong magnetic order, or give one to a crystal that really has none."], "caution": "The crystal's structure or ground state is in some doubt; see the notes after the results.", "values": {"is_altermagnet": false, "largest_spin_moment_within_a_sphere_μB": 6.85}, "structure": {"cell": {"a": 13.679, "b": 3.687, "c": 10.134, "beta": 121.94}, "sites": [["Gd", "4i", 0.1195, 0, 0.4605], ["Gd", "4i", 0.3401, 0, 0.2001], ["Hg", "4i", 0.3864, 0, 0.8389], ["O", "4i", 0.0817, 0, 0.6533], ["O", "4i", 0.2686, 0, 0.3875], ["O", "4i", 0.298, 0, 0.9441], ["O", "4i", 0.4645, 0, 0.7204]], "relaxed_in": "r²SCAN", "starting_structure": "a calculated one from the Materials Project"}, "ground_state": {"method": "r²SCAN", "program": "dft", "energy_above_hull_meV_per_atom": 0, "magnetic_order": "antiferromagnetic", "kind_of_order_is_decided_in_this_method": false}, "notes_on_the_results": {"notes": ["In the calculated order, spins are opposed in all of the Gd1–Gd2 pairs at 3.68 Å and in none of the Gd1–Gd1 pairs at 3.69 Å. An element's sites are numbered as they come in the structure. The real crystal's pattern can be another.", "It isn't an altermagnet, since a translation takes one spin's atoms to the other's, which makes the two spins' bands the same at every k-point. None of the orders that were searched is one.", "The remaining notes are on the crystal's structure and ground state.", "The magnetic order is undecided, since the lowest states are too close to rank with confidence."]}}